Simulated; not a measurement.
{"formula": "Cd5GeCl12", "space_group": "C2/m", "property": "spin–orbit splittings at the band edges", "method": {"name": "r²SCAN with spin–orbit coupling", "program": "dft", "known_error": "In our tests on 11 semiconductors with no atom heavier than tellurium, r²SCAN's split-off energies were typically 5% under the measured ones (in Carrier and Wei, arXiv:cond-mat/0403409), while its gaps are usually too narrow, and its spin splittings have had only one test against measurement (Sakano et al., arXiv:1205.3005)."}, "notes": ["The bands, and so the gap, were made self-consistent with spin–orbit coupling, with no atom moved.", "The crystal has an inversion, which with time reversal keeps every level twofold, so no band's spins are split.", "Coordinates of k are in the reciprocal axes of the conventional cell.", "The remaining notes are on the crystal's structure and ground state.", "The gap of a halide in r²SCAN+rVV10 is typically 25 to 35% too narrow, by our tests."], "values": {"r²SCAN_gap_without_the_coupling_eV": 3.35, "r²SCAN_gap_with_the_coupling_eV": 3.35, "valence_top_at": "near k = (0.17, 0, −0.47)", "conduction_bottom_at": "Γ", "valence_spin_splitting_meV": 0, "valence_spin_splitting_coefficient_α_eV_Å": 0, "conduction_spin_splitting_meV": 0, "conduction_spin_splitting_coefficient_α_eV_Å": 0}, "structure": {"cell": {"a": 6.653, "b": 11.524, "c": 11.854, "beta": 100.78}, "sites": [["Cd", "2a", 0, 0, 0], ["Cd", "4g", 0, 0.3334, 0], ["Cd", "4h", 0, 0.1667, 0.5], ["Ge", "2d", 0, 0.5, 0.5], ["Cl", "4i", 0.2034, 0, 0.6247], ["Cl", "4i", 0.3745, 0, 0.1231], ["Cl", "8j", 0.1258, 0.1666, 0.8772], ["Cl", "8j", 0.2106, 0.3309, 0.6247]], "relaxed_in": "r²SCAN+rVV10", "starting_structure": "a calculated one from the Alexandria database"}, "ground_state": {"method": "r²SCAN+rVV10", "program": "dft", "energy_above_hull_meV_per_atom": 18, "magnetic_order": "none"}, "notes_on_the_results": {"notes": ["Without the coupling, neither edge is a threefold level that lies clear of the other bands, so no split-off energy is given."]}, "run_times": {"this_property": ["r²SCAN single point (18 atoms, 24 k-points): 13 s on 4 vCPUs (Intel Xeon).", "r²SCAN single point (18 atoms, 108 k-points): 12 s on 16 vCPUs (Intel Xeon).", "r²SCAN single point with band energies, 2 runs (18 atoms, 24 k-points): 6 s (bands at 20 k-points) and 23 s (bands at 77 k-points) on 16 vCPUs (Intel Xeon).", "r²SCAN+SOC single point with band energies (18 atoms, 24 k-points, with a search for the band edges over many further k-points): 17 s on 16 vCPUs (AMD EPYC).", "Together these used 16 vCPU-minutes."]}}